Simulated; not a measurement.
{"formula": "LiNpSbS4", "space_group": "Imma", "property": "effective masses", "method": {"name": "r²SCAN+rVV10 without spin–orbit coupling or phonons, as the bare bands' conductivity masses, averaged over each edge's carriers at 300 K", "program": "The DFT code and BoltzTraP2 26.3.1", "known_error": "We have no test on magnets or on bands as narrow as its electrons', whose masses depend strongly on the functional, and whose real carriers often hop as small polarons."}, "notes": ["A carrier's mass is the harmonic mean over directions.", "The distance to the next band is the least at one k-point, among the states within 0.1 eV of the edge.", "The masses are averaged over magnetic domains.", "The moments are held in their order, which a real crystal may have lost at 300 K. Another order, even of nearly the same energy, can halve or double a heavy mass.", "In reality an actinide's 5f bands are much changed by spin–orbit coupling and by correlation, which are left out, so the figures for any edge that is made of them are only a rough guide.", "The remaining notes are on the crystal's structure and ground state.", "A partly filled 5f shell has several states in r²SCAN, and a calculation can end in one that is up to 0.1 eV per atom above the lowest, with another gap and another ranking of the magnetic orders.", "The ground state's moments on neptunium are the spins alone, without the orbital moments that spin–orbit coupling brings. The real moments on neptunium, and their order, may be quite different, or they may vanish.", "r²SCAN puts the filled 5f levels of neptunium too high and the empty ones too low, so the real gap may be much wider than r²SCAN's.", "r²SCAN+rVV10 can choose the wrong magnetic order, or give one to a crystal that really has none."], "caution": "Some of these results are doubtful; see the notes after them.", "values": {"electron_mass_mₑ": 8.1, "electron_masses_by_direction_mₑ": {"along b": 5.1, "along c": 8.5, "along a": 18}, "electron_density_of_states_mass_mₑ": 8.5, "effective_density_of_conduction_states_at_300_K_per_cm3": 6.3e+20, "distance_to_the_next_conduction_band_of_its_spin_eV": 0.0, "hole_mass_mₑ": 0.61, "hole_masses_by_direction_mₑ": {"along c": 0.43, "along b": 0.6, "along a": 1.1}, "hole_density_of_states_mass_mₑ": 0.62, "effective_density_of_valence_states_at_300_K_per_cm3": 1.2e+19, "distance_to_the_next_valence_band_of_its_spin_eV": 0.31}, "structure": {"cell": {"a": 7.751, "b": 7.979, "c": 11.247}, "sites": [["Li", "4e", 0, 0.25, 0.6272], ["Np", "4a", 0, 0, 0], ["Sb", "4c", 0.25, 0.25, 0.25], ["S", "8h", 0, 0.0076, 0.2373], ["S", "8i", 0.2372, 0.25, 0.007]], "relaxed_in": "r²SCAN+rVV10", "starting_structure": "a calculated one from the Alexandria database"}, "ground_state": {"method": "r²SCAN+rVV10", "program": "dft", "energy_above_hull_meV_per_atom": 44, "magnetic_order": "antiferromagnetic"}, "notes_on_the_results": {"notes": ["The gap of these bands, 0.44 eV, is well under HSE06's, 1.30, so their edges may be other states than the real ones, or have other shapes.", "The magnetic cell is twice as large as the crystal's primitive cell. That folds the bands, so the next band can be the same one, brought from another wavevector."]}, "run_times": {"this_property": ["r²SCAN+rVV10 single point with band energies, 7 runs (28 atoms, 64 k-points, spin-polarised): from 6.7 min (bands at 25 k-points) to 14 min (bands at 320 k-points) on 16 vCPUs (Intel Xeon), summing to 70 min.", "BoltzTraP2, band interpolation and Boltzmann transport (28 atoms, 16 bands, 524 irreducible k-points): 16 s on 4 vCPUs (Intel Xeon).", "Together these used 19 vCPU-hours."]}}